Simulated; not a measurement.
{"formula": "K2ThMo3O12", "space_group": "C2/c", "property": "Bader charges", "method": {"name": "r²SCAN, with Bader's analysis of the density", "program": "our DFT code", "known_error": "In our tests on over 100 crystals, our DFT code's and VASP's mean charges of an element differed by 0.01 e in the median, and by about 0.3 e at most, in perchlorates, where our DFT code's match a calculation with all the electrons."}, "notes": ["Sites are numbered by element in the order of the structure's list, and are given only where an element's atoms differ by 0.05 e or more.", "A Bader charge is not an oxidation state: in a salt it's usually smaller, and in an alloy it also counts how the atoms share the space.", "Our own script averages the atoms' charges, and gives any maximum of the density on a bond between two like atoms of a non-metal or metalloid to those atoms.", "The values leave out spin–orbit coupling.", "The remaining notes are on the crystal's structure and ground state.", "In a wide-gap oxide of Ti, V, Nb, Ta, Mo or W, the gap in r²SCAN is typically 0 to 15% below the measured edge of absorption, by our tests."], "caution": "The crystal's structure or ground state is in some doubt; see the notes after the results.", "values": {"mean_charges_e": {"K": 0.89, "Th": 2.89, "Mo": 2.73, "O": -1.07}, "charges_of_unlike_sites_e": {"O1": -1.16, "O2": -0.97, "O3": -1.24, "O4": -1.12, "O5": -0.94, "O6": -0.99}, "mean_basin_volumes_Å3": {"K": 19.2, "Th": 17.1, "Mo": 10.2, "O": 16.0}}, "structure": {"cell": {"a": 17.741, "b": 12.122, "c": 5.371, "beta": 105.65}, "sites": [["K", "8f", 0.1676, 0.1221, 0.4225], ["Th", "4e", 0, 0.3714, 0.25], ["Mo", "4e", 0, 0.8571, 0.25], ["Mo", "8f", 0.1562, 0.3898, 0.8973], ["O", "8f", 0.0424, 0.2272, 0.5405], ["O", "8f", 0.0734, 0.0606, 0.9346], ["O", "8f", 0.074, 0.4604, 0.6516], ["O", "8f", 0.1084, 0.3121, 0.0971], ["O", "8f", 0.2062, 0.3009, 0.7509], ["O", "8f", 0.2229, 0.4729, 0.1115]], "relaxed_in": "r²SCAN", "starting_structure": "a measured one from the Crystallography Open Database"}, "ground_state": {"method": "r²SCAN", "program": "our DFT code", "energy_above_hull_meV_per_atom": 0, "magnetic_order": "none"}, "notes_on_the_results": {"notes": ["The remaining notes are on the crystal's structure and ground state.", "Learned potentials relaxed some other structures of this formula and put them higher, and DFT didn't calculate them, so one may still be lower."]}, "run_times": {"this_property": ["Our DFT code, r²SCAN single point with Bader charges (36 atoms, 75 k-points): 24 s on 16 vCPUs (AMD EPYC)."]}}